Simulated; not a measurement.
{"step": "AlH(EtCp)* → Al(EtCp)* + H*", "abbreviations": {"EtCp": "ethylcyclopentadienyl, C7H9"}, "face": "NiAl(100)", "about": "Part of a network of reactions for the thermal atomic layer deposition of NiAl on itself. The slab was cut from the crystal at rev-vdW-DF2's lattice (a = 2.881 Å), and is 8.6 Å thick, with its lowest 57% of atoms held and Al outermost. In rev-vdW-DF2 its surface energy is 26% above that of the lowest face that was tried, (110), at chemical potentials midway between those of the film's equilibria with its two neighbouring solids. In rev-vdW-DF2's tests of this slab with Cl, CO and an adatom, a finer k-mesh than the energies' moved an energy of adsorption by up to 0.02 eV (1.4%), a wider cell (where the site was the same) by 0.007 eV (0.4%), and more held layers by 0.03 eV (1.9%), where the percentages are of those energies' mean size.", "method": "Plane-wave PAW DFT in our DFT code. rev-vdW-DF2 made the structures and vibrations, from starts that learned potentials proposed, and r²SCAN+rVV10, optB88-vdW and RPBE are single points on those structures. optB88-vdW is close kin to rev-vdW-DF2, so their agreement shows little, and RPBE has no dispersion, so it binds large fragments too weakly. A star marks what is adsorbed. Each fragment is alone in its cell on a clean face, where a film that grows is crowded and rough. Energies are electronic, with no zero-point energy unless they say so. The slab is Al48Ni36, with its lowest 48 atoms held, in a cell of 1.00 nm² by 27.5 Å, with a dipole correction. Its k-mesh is 2×2 shifted for structures and 3×3 shifted for energies, which are extrapolated from a Gaussian smearing of 0.2 eV. Each energy had a search for lower electronic states. rev-vdW-DF2's also tested for a magnet, and the other methods have spin only where it found one. Wavenumbers are with the slab held still, so by the reduced mass the stretch of a bond to one of its atoms is too low, by up to about half where that atom is much the lighter. Reactants and products are each at their lowest found, and apart, from runs that aren't among those timed here. Atoms count as bonded within 1.22 times the sum of their covalent radii plus 0.1 Å, and hollows of different stacking aren't told apart.", "search": "The learned potential PET-MAD began 18 scans and 40 guesses with the bonds half made, and refined the lowest, which it also tried at 24 other places. Another learned potential climbed from 32 copies of the lowest tops. A second search began from a low pose of AlH(EtCp)* that DFT had relaxed. DFT tried 4 of the lowest paths, and a lower one may exist. Moves between sites and conformers are taken to be faster than the step. One calculator jumped between all these structures, which is the likely cause of any warning on its trajectory's energy.", "known_errors": ["Against 15 barriers of small molecules on Ru, Rh, Ir and NiAl, derived from measurements (three are those of functionals that match molecular beams, one of them RPBE), the mean absolute error was 0.41 eV (46% of the mean size) in rev-vdW-DF2, 0.50 (55%) in r²SCAN+rVV10, 0.35 (39%) in optB88-vdW and 0.16 (18%) in RPBE. On average rev-vdW-DF2 put the 7 from the gas 0.56 eV (77%) too low, the 5 splittings on the surface 0.29 eV (31%) too low and the 3 recombinations 0.28 eV (22%) too high. In rev-vdW-DF2, 29 differences between them of over 0.2 eV (0.87 on average) were 58% off, and 86% had the right sign. So rev-vdW-DF2 missed our pass mark (0.2 eV and 25%, with differences under 50% off and 85% right in sign). RPBE met it. Trends between faces are barely tested. No measured case had a halogen, a precursor or a large ligand, or was on Mo or a silicide.", "In all 26 whole reactions that were checked against tabulated enthalpies (of metal halides, carbonyls and RuO₄), all four methods put the way from the gaseous precursor to the film too far uphill, by a mean 1.6 to 1.9 eV a molecule (47% to 57% of the mean size). Their spread doesn't show this error, and how it's shared among the steps is unknown.", "A random 162 steps were searched again on PET-MAD alone, about three times as hard and from another seed. In rev-vdW-DF2 its top was over 0.1 eV lower (about 14% of a typical barrier) in 24, and that much higher in 11. Only 10 of the lower ones were converged saddles that lead to the products, and those were at most 0.5 eV lower.", "As a test of the program alone, VASP made r²SCAN+rVV10 single points on the same structures for 1099 steps of smaller fragments without spin. Its barriers differed from our DFT code's by a mean 0.004 eV (0.6% of their mean size), and by at most 0.03."], "outcome": "The top is a saddle that was converged on DFT's forces, with a negative curvature along its mode. DFT relaxations from its two sides gave the structures before and after it. Those could stop at 0.05 eV/Å, so either may be a shelf and no true minimum.", "top_above_the_reactants_eV": {"rev-vdW-DF2": 0.64, "r²SCAN+rVV10": 0.69, "optB88-vdW": 0.67, "RPBE": 0.62, "range": "0.07 eV, 11% of their mean size (0.05 eV without RPBE)"}, "reaction_energy_eV": {"rev-vdW-DF2": 0.03, "r²SCAN+rVV10": 0.11, "optB88-vdW": 0.01, "RPBE": 0.0, "range": "0.11 eV, of values near zero (0.10 eV without RPBE)", "signs": "too near zero to tell"}, "rates": {"about": "By transition-state theory, at kT/h over the highest in free energy of the top and the two sides, with no tunnelling, diffusion or count of equivalent paths. Where two fragments meet, a constant is per site, and is to be multiplied by both coverages. The adsorbate's atoms vibrate harmonically on a rigid slab, with imaginary modes and those under 50 cm⁻¹ raised to that, which understates the entropy of what is loosely bound.", "°C": [200, 300, 400], "forward": {"rev-vdW-DF2_zero_point_change_to_the_top_eV": -0.08, "rev-vdW-DF2_prefactor_over_the_top_at_300_°C_per_s": "1.7e+13", "log10_rate_constant_per_s": {"rev-vdW-DF2": [7.2, 8.3, 9.1], "r²SCAN+rVV10": [6.6, 7.8, 8.7], "optB88-vdW": [6.8, 8.0, 8.8], "RPBE": [7.4, 8.4, 9.2], "range": [0.8, 0.6, 0.5], "range_without_RPBE": [0.6, 0.5, 0.4]}}, "backward": {"rev-vdW-DF2_zero_point_change_to_the_top_eV": -0.05, "rev-vdW-DF2_prefactor_over_the_top_at_300_°C_per_s": "9.8e+12", "log10_rate_constant_per_s": {"rev-vdW-DF2": [7.0, 8.1, 8.9], "r²SCAN+rVV10": [7.3, 8.3, 9.0], "optB88-vdW": [6.5, 7.6, 8.5], "RPBE": [6.8, 7.9, 8.7], "range": [0.8, 0.7, 0.5], "range_without_RPBE": [0.8, 0.7, 0.5]}}}, "in_rev-vdW-DF2": {"apart": {"AlH(EtCp)*": "Al to 4 Al; C to 1 Al (×4); H to 1 Al", "Al(EtCp)*": "Al to 4 Al; C to 1 Al (×4)", "H*": "H to 1 Al"}, "along_the_path": {"before": {"eV_against_the_top_on_the_structures_mesh": -0.64, "parting_Al1–H18_Å": 1.78, "bonded": "Al to 4 Al; C to 1 Al (×4); H to 1 Al"}, "top": {"eV_against_the_top_on_the_structures_mesh": 0.0, "parting_Al1–H18_Å": 2.75, "bonded": "Al to 4 Al; C to 1 Al (×4); H to 1 Al"}, "after": {"eV_against_the_top_on_the_structures_mesh": -0.45, "parting_Al1–H18_Å": 4.19, "bonded": "Al to 4 Al; C to 1 Al (×4); H to 1 Al"}}, "at_the_top": {"bonds_to_the_slab_Å": {"Al1–Al(s)": [2.52, 2.76, 2.89, 3.05], "C9–Al(s)": [2.06], "C10–Al(s)": [2.05], "C12–Al(s)": [2.08], "C16–Al(s)": [2.04], "H18–Al(s)": [1.73]}, "own_bonds_Å": {"C2–C6": 1.53, "C6–C9": 1.54, "C9–C10": 1.57, "C10–C12": 1.57, "Al1–C14": 1.99, "C12–C14": 1.53, "C9–C16": 1.57, "C14–C16": 1.53}, "bader_charge_e": -3.23, "bader_charges_e": {"Al1": 0.66, "C2": 0.02, "C6": 0.06, "C9": -0.57, "C10": -0.61, "C12": -0.63, "C14": -0.62, "C16": -0.6}, "work_function_eV": {"clean": 4.22, "with_it": 4.07}, "largest_move_of_a_slab_atom_Å": 0.22, "wavenumbers_cm-1": "558i 90 107 130 145 158 165 181 238 256 282 317 379 430 534 540 567 638 666 702 738 785 823 858 872 902 929 956 966 981 1029 1042 1050 1092 1135 1156 1186 1216 1249 1292 1314 1343 1409 1425 1433 2854 2868 2889 2911 2916 2934 2951 2960 2996", "structure_Å": "Al1 0.00 0.00 1.80; C2 5.84 -2.46 3.26; H3 5.40 -3.46 3.18; H4 6.40 -2.41 4.21; H5 6.58 -2.36 2.44; C6 4.79 -1.35 3.18; H7 5.31 -0.37 3.23; H8 4.14 -1.41 4.07; C9 3.89 -1.37 1.93; C10 2.98 -2.65 1.87; H11 3.21 -3.31 2.72; C12 1.50 -2.14 2.01; H13 0.87 -2.84 2.57; C14 1.62 -0.76 2.67; H15 1.68 -0.79 3.78; C16 2.87 -0.19 1.99; H17 3.29 0.69 2.52; H18 -0.96 2.54 1.36; Al(s) -1.75 -0.49 0.05; Al(s) 0.88 -2.11 0.03; Al(s) 0.02 2.10 0.01; Al(s) 2.48 0.36 0.06; Al(s) 4.82 -1.24 0.10; Al(s) 3.26 -3.63 0.08"}}, "notes_on_the_results": {"doubts": ["AlH(EtCp)* has a ring that lies on the slab, and holds its Al by only one carbon, so it's well on the way to splitting.", "Al(EtCp)* has a ring that lies on the slab, and holds its Al by only one carbon, so it's well on the way to splitting."]}, "run_times": ["a search for a fragment's poses with the learned potential PET-MAD (102 atoms): 754 s on 16 vCPUs (AMD EPYC).", "a search for a step's saddles with the learned potential PET-MAD, 2 runs (102 atoms): 1,095 to 1,250 s each on 16 vCPUs (AMD EPYC, Intel Xeon).", "rev-vdW-DF2 search for a saddle and its ends in our DFT code, with the learned potential PET-MAD choosing the steps, 2 runs (102 atoms): 317 to 779 s each on 16 vCPUs (AMD EPYC, Intel Xeon).", "rev-vdW-DF2 relaxation of a slab in our DFT code (84 atoms): 53 s on 16 vCPUs (Intel Xeon).", "rev-vdW-DF2 single point on a slab in our DFT code, with a search for lower electronic states, 3 runs (84 to 102 atoms): 37 to 409 s each on 16 vCPUs (AMD EPYC, Intel Xeon).", "r²SCAN+rVV10 single point on a slab in our DFT code, with a search for lower electronic states, 2 runs (84 to 102 atoms): 130 to 196 s each on 16 vCPUs (AMD EPYC).", "optB88-vdW single point on a slab in our DFT code, with a search for lower electronic states, 2 runs (84 to 102 atoms): 73 to 108 s each on 16 vCPUs (Intel Xeon).", "RPBE single point on a slab in our DFT code, with a search for lower electronic states, 2 runs (84 to 102 atoms): 44 to 81 s each on 16 vCPUs (Intel Xeon).", "searches for saddles and their ends with a learned potential, and not DFT (102 atoms): 16 s on one shared H100.", "rev-vdW-DF2 force constants of an adsorbate by finite differences in our DFT code, 3 runs (102 atoms): 413 to 757 s each on 16 vCPUs (AMD EPYC, Intel Xeon)."]}